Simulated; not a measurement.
{"material": "amorphous Al₃O₃N", "defect": "Al vacancy", "method": "These results are calculated by density functional theory, in the hybrid HSE06 unless a key names another functional. The film is modelled by 6 periodic cells, with no surface, which were chosen from 12 for a low energy and a wide gap. First the learned potential PET-MAD-S 1.6 quenched them from the melt at about 60 K/ps, with springs to keep hot anions from pairing. r²SCAN then aged each by keeping whichever of over 100 local disturbances lowered it, and r²SCAN+rVV10 relaxed it to zero stress. Plain r²SCAN then relaxed its atoms once more. Each site is a random Al atom of a cell. The film only relaxes about the defect, and isn't melted or annealed with it. The search can move the defect by a bond or more, and to another place at each charge. Our plane-wave PAW DFT code relaxed each charge at fixed volume and spin, first in r²SCAN (500 eV) from distorted starts and from the neighbouring charges' structures, and then in HSE06 (450 eV) from the best of those, at the k-point (¼, ¼, ¼), with Γ too for the band edges. Spin–orbit coupling and zero-point motion are left out. Charged cells have Kumagai and Oba's correction, and vertical levels that of Gake et al., both in our own code, with the film's dielectric constants from perturbation theory in r²SCAN, at Γ in one to three of its cells.", "known_error": "In our tests, mostly on vacancies, H and main-group guests in oxides and nitrides, a site's thermodynamic level in HSE06 moved by 0.05 eV in VASP at the same structures (root mean square), by 0.2 in a cell four times as large, and by 0.2 with 60% more starts, which moved a mean of six sites by 0.1. Most hardly moved, and a few by 1 eV or more. Those starts moved HSE06's vertical levels by 0.4 eV, and formation energies in both HSE06 and r²SCAN by 0.2, apart from two sites in Si₃N₄. Where we compared them, HSE06's gaps of such cells lay from about 1.5 eV under measured ones (SiO₂ and AlN) to about 1 over (Nb₂O₅), so whether a level near an edge is in a real film's gap isn't settled.", "check_against_measurements": "We found no measured level of an identified defect in an amorphous nitride. In HSE06, eleven vertical levels in amorphous oxides were 0.9 eV from measured absorption, photoemission and detrapping energies (root mean square), which misses our bar of 0.6, though an absorption also has the attraction that these leave out. The error in a change was 1.2 eV, against 2.1 for predicting none. HSE06's thermodynamic levels in two silicate glasses failed against redox potentials in melts: under 80% of pairs were in order, and changes were worse than predicting none. A melt compensates each charge and these cells don't, and the errors follow the defect's charge, by about 1 eV for each unit.", "warnings": [], "definitions": "A level is the Fermi level at which two relaxed charges are equal in energy, whatever barrier lies between them. A vertical level keeps the atoms of its first charge, and has no attraction between electron and hole. Each method's edges are its own highest filled and lowest empty levels of the same cell with nothing added. They can be tail states, and they and the film's own traps can lie on the miscoordinated atoms that a fast quench leaves. U is the level at which a charge gains an electron less that at which it loses one. It is given only at sites where every carrier is on or beside the defect, so its mean needn't be the difference of the mean levels. A carrier counts as spread if under about half of it lies in a sphere of 15 atoms' volume. So small a cell can't hold a shallow, hydrogen-like state. A state with no unpaired electron is spin-restricted. Each method has its own state of each charge, which is the lowest that it found, except that one with a spread carrier has to be 0.7 eV lower to count, and one with a carrier trapped elsewhere 0.5 eV. Charges that weren't tried can be lower, as the film itself can trap further carriers. A bond is any contact within 0.45 Å of the covalent radii's sum that no third atom bridges at over 80°. Formation energies have the Fermi level at the method's own valence edge, and exchange atoms with fcc Al. They leave out what the glass itself gained, where undoing the defect shows a gain. An atom's spin or share is that in its Voronoi cell.", "charges_tried": ["−1", "−2", "−3"], "site": "3 of 6", "place_angstrom": [8.81, 2.18, 2.23], "bonds_of_the_Al_that_was_there_in_r2scan": "O at 1.76, O at 1.82, O at 1.83, O at 1.83, O at 1.88 Å", "the_host_cells_atoms_by_number_of_bonds_in_r2scan": {"Al": {"4": 30, "5": 18}, "N": {"4": 16}, "O": {"2": 2, "3": 42, "4": 4}}, "structure_before_relaxing_made_from_the_r2scan_host": {"lattice_angstrom": [[10.847, -0.147, 0.051], [-0.147, 10.408, 0.004], [0.052, 0.003, 10.588]], "positions_angstrom": {"Al1": [5.86, 2.33, 2.82], "Al2": [1.14, 2.17, 2.41], "Al3": [4.69, 9.88, 2.21], "Al4": [3.04, 9.25, 5.79], "Al5": [9.18, 1.27, 5.56], "Al6": [9.52, 7.9, 7.76], "Al7": [4.68, 2.75, 0.03], "Al8": [5.92, 0.43, 5.23], "Al9": [10.06, 4.05, 5.0], "Al10": [2.42, 0.37, 0.4], "Al11": [1.99, 4.56, 0.81], "Al12": [1.47, 9.47, 2.86], "Al13": [9.42, 0.14, 8.49], "Al14": [7.47, 4.76, 3.58], "Al15": [8.58, 6.96, 5.3], "Al16": [4.9, 5.18, 2.05], "Al17": [6.89, 4.05, 8.96], "Al18": [5.64, 7.98, 4.81], "Al19": [2.44, 7.37, 8.73], "Al20": [6.34, 5.87, 6.72], "Al21": [0.89, 0.47, 5.05], "Al22": [10.2, 4.46, 2.13], "Al23": [5.68, 1.52, 8.08], "Al24": [4.37, 9.82, 9.83], "Al25": [8.96, 5.16, 7.71], "Al26": [10.89, 2.48, 7.29], "Al27": [6.15, 7.39, 1.9], "Al28": [7.28, 9.1, 10.59], "Al29": [2.03, 5.33, 3.52], "Al30": [9.88, 5.41, 10.22], "Al31": [7.65, 1.55, 0.05], "Al32": [7.11, 3.13, 5.82], "Al33": [10.86, 2.39, 10.4], "Al34": [1.05, 7.64, 5.66], "Al35": [4.49, 4.1, 4.77], "Al36": [3.51, 6.43, 6.39], "Al37": [8.67, 9.84, 3.88], "Al38": [9.2, 7.65, 2.17], "Al39": [1.35, 4.98, 6.85], "Al40": [6.47, 8.73, 7.71], "Al41": [3.14, 1.87, 6.47], "Al42": [3.14, 7.53, 0.86], "Al43": [1.42, 9.88, 8.01], "Al44": [0.61, 7.22, 1.1], "Al45": [10.03, 10.27, 1.04], "Al46": [3.24, 3.97, 8.44], "Al47": [5.34, 6.79, 9.55], "N48": [9.84, 6.17, 1.33], "N49": [2.04, 6.25, 1.81], "N50": [10.41, 4.31, 6.87], "N51": [2.11, 8.34, 7.2], "N52": [4.8, 6.65, 0.9], "N53": [2.94, 9.36, 1.62], "N54": [2.71, 5.7, 8.02], "N55": [0.28, 4.31, 0.18], "N56": [7.26, 4.31, 7.17], "N57": [1.93, 5.99, 5.39], "N58": [0.84, 1.2, 0.79], "N59": [6.37, 2.37, 9.6], "N60": [6.18, 3.52, 4.22], "N61": [-0.07, 8.85, 1.8], "N62": [8.71, -0.05, 10.26], "N63": [1.57, 9.09, 4.64], "O64": [4.05, 1.11, 0.27], "O65": [1.88, 3.29, 7.37], "O66": [5.08, 3.45, 1.61], "O67": [7.68, 0.53, 4.61], "O68": [6.18, 9.21, 5.92], "O69": [4.01, 10.74, 5.91], "O70": [8.46, 3.96, 2.39], "O71": [9.21, 0.36, 2.44], "O72": [1.53, 0.82, 3.41], "O73": [4.01, 7.81, 5.34], "O74": [1.78, 0.65, 6.67], "O75": [6.71, 6.66, 5.12], "O76": [5.5, 5.04, 9.3], "O77": [10.02, 6.49, 8.78], "O78": [7.69, 8.11, 1.38], "O79": [3.37, 2.87, 5.1], "O80": [7.11, 1.71, 1.76], "O81": [9.13, 1.43, 7.29], "O82": [5.59, 9.62, 0.63], "O83": [3.95, 8.03, 9.59], "O84": [6.5, 5.83, 2.6], "O85": [10.93, 1.62, 8.85], "O86": [5.53, 8.53, 3.12], "O87": [6.33, 1.68, 6.46], "O88": [3.89, 5.17, 3.5], "O89": [9.89, 10.2, 5.06], "O90": [8.23, 9.2, 7.74], "O91": [0.24, 4.96, 3.65], "O92": [4.14, 2.42, 7.94], "O93": [1.62, 7.53, 10.26], "O94": [5.42, 7.16, 7.59], "O95": [10.42, 2.67, 2.74], "O96": [10.18, 7.5, 6.08], "O97": [-0.25, 9.47, 8.3], "O98": [6.72, 7.94, 9.44], "O99": [3.24, 3.76, 10.23], "O100": [8.67, 2.87, 5.01], "O101": [8.14, 6.7, 7.09], "O102": [2.55, 10.19, 9.34], "O103": [8.51, 4.61, 9.43], "O104": [8.79, 5.36, 4.62], "O105": [0.13, 2.18, 5.47], "O106": [5.47, 10.18, 8.47], "O107": [4.74, 5.15, 6.16], "O108": [8.63, 8.07, 3.82], "O109": [5.2, 0.76, 3.4], "O110": [9.16, 2.33, 0.44], "O111": [2.15, 3.59, 2.28]}}, "gap_in_hse06_ev": 4.9, "gap_in_r2scan_ev": 3.96, "levels": [{"charges": "−1/−2", "above_valence_edge_in_hse06_ev": 3.09, "below_conduction_edge_in_hse06_ev": 1.81, "above_valence_edge_in_r2scan_ev": 2.13, "notes_on_hse06": ["Here a carrier lies mainly on the film's atoms beyond the defect's first neighbours at charge −1 and −2, in a trap that the film has anyway or that the defect made, or the defect has moved."]}, {"charges": "−2/−3", "above_valence_edge_in_hse06_ev": 2.49, "below_conduction_edge_in_hse06_ev": 2.41, "above_valence_edge_in_r2scan_ev": 1.87, "notes_on_hse06": ["Here a carrier lies mainly on the film's atoms beyond the defect's first neighbours at charge −2, in a trap that the film has anyway or that the defect made, or the defect has moved."]}, {"charges": "−1/−3", "above_valence_edge_in_hse06_ev": 2.79, "below_conduction_edge_in_hse06_ev": 2.11, "above_valence_edge_in_r2scan_ev": 2.0, "notes_on_hse06": ["Here a carrier lies mainly on the film's atoms beyond the defect's first neighbours at charge −1, in a trap that the film has anyway or that the defect made, or the defect has moved."]}], "states_in_hse06": [{"charge": "−1", "unpaired_electrons": 0, "carriers": "some trapped elsewhere in the film", "lowest_of_the_charges_tried_at_fermi_levels": "below 2.79 eV", "formation_energy_in_r2scan_ev": 8.51, "correction_included_in_hse06_ev": 0.98, "new_bonds_between_anions": ["N54–N57 at 1.59 Å"], "trapped_pairs": [{"what": "two holes, in a new bond", "mainly_on": [{"atom": "N54", "from_where_the_vacancy_was_made_angstrom": 7.6, "bonds": "N at 1.59, Al at 1.86, Al at 1.93, Al at 1.96 Å"}, {"atom": "N57", "from_where_the_vacancy_was_made_angstrom": 7.1, "bonds": "N at 1.59, Al at 1.78, Al at 1.88, Al at 1.97 Å"}]}], "unpaired_electrons_tried_in_either_method": [0, 2], "starts": {"HSE06": 4, "r²SCAN": 28}, "largest_force_ev_per_angstrom": 0.015, "relaxed_positions_of_atoms_that_moved_over_0.15_angstrom": {"Al1": [6.32, 2.66, 2.81], "Al2": [0.81, 2.16, 2.45], "Al3": [5.4, 10.48, 2.17], "Al9": [10.05, 3.77, 4.74], "Al10": [2.39, 0.38, 0.57], "Al11": [1.97, 4.44, 0.62], "Al14": [7.3, 5.01, 3.7], "Al15": [8.78, 6.87, 5.23], "Al18": [5.76, 8.06, 4.77], "Al22": [9.34, 3.96, 1.75], "Al26": [10.74, 2.4, 7.25], "Al27": [6.06, 7.67, 1.85], "Al29": [2.11, 4.9, 3.17], "Al30": [10.06, 5.31, 10.02], "Al31": [7.76, 1.65, 0.19], "Al34": [1.18, 7.7, 6.01], "Al36": [3.91, 6.65, 6.61], "Al38": [9.16, 7.45, 2.1], "Al39": [1.23, 4.56, 6.2], "Al43": [1.43, 10.06, 8.08], "Al44": [0.56, 7.0, 1.1], "Al46": [3.06, 3.97, 8.41], "Al47": [5.36, 6.89, 9.67], "N48": [9.77, 5.85, 1.26], "N49": [2.02, 6.04, 1.7], "N50": [10.31, 4.16, 6.7], "N51": [2.26, 8.57, 7.31], "N53": [2.78, 9.31, 1.6], "N54": [2.8, 5.87, 7.97], "N55": [0.51, 4.21, -0.4], "N57": [2.14, 6.06, 6.53], "N60": [6.15, 3.71, 4.37], "N61": [-0.11, 8.63, 1.76], "O64": [4.12, 1.09, 0.45], "O66": [5.16, 3.59, 1.64], "O67": [7.69, 0.37, 4.67], "O70": [7.73, 3.84, 2.39], "O71": [9.19, 0.16, 2.43], "O72": [1.3, 0.75, 3.38], "O76": [5.7, 5.24, 9.36], "O79": [3.21, 3.08, 5.18], "O80": [6.73, 1.37, 1.59], "O84": [6.4, 6.11, 2.67], "O85": [10.93, 1.46, 8.79], "O86": [5.76, 8.85, 3.16], "O91": [0.94, 4.79, 4.46], "O95": [10.35, 3.15, 2.96], "O99": [3.38, 3.77, 10.17], "O102": [2.53, 10.34, 9.45], "O104": [8.95, 5.31, 4.37], "O109": [5.38, 1.13, 3.57], "O110": [9.19, 2.66, 0.48], "O111": [2.04, 3.42, 2.13]}}, {"charge": "−2", "unpaired_electrons": 1, "carriers": "some trapped elsewhere in the film", "formation_energy_in_r2scan_ev": 10.63, "correction_included_in_hse06_ev": 1.33, "atoms_with_most_spin": [{"atom": "N57", "spin": 0.65, "from_where_the_vacancy_was_made_angstrom": 6.8, "bonds": "Al at 1.78, Al at 1.84, Al at 1.87 Å"}, {"atom": "N54", "spin": 0.25, "from_where_the_vacancy_was_made_angstrom": 7.7, "bonds": "Al at 1.81, Al at 1.85, Al at 1.93 Å"}], "other_minima": [{"uncorrected_energy_over_this_in_hse06_ev": 0.44, "unpaired_electrons": 1}], "unpaired_electrons_tried_in_either_method": [1], "starts": {"HSE06": 3, "r²SCAN": 15}, "largest_force_ev_per_angstrom": 0.007, "relaxed_positions_of_atoms_that_moved_over_0.15_angstrom": {"Al1": [6.34, 2.63, 2.81], "Al2": [0.8, 2.17, 2.43], "Al3": [5.41, 10.46, 2.17], "Al7": [4.8, 2.72, 0.15], "Al9": [10.07, 3.74, 4.73], "Al10": [2.39, 0.38, 0.56], "Al11": [1.99, 4.43, 0.61], "Al14": [7.3, 5.01, 3.69], "Al15": [8.75, 6.86, 5.22], "Al22": [9.33, 3.95, 1.73], "Al26": [10.76, 2.42, 7.25], "Al27": [6.02, 7.65, 1.79], "Al29": [2.1, 4.89, 3.17], "Al30": [10.07, 5.31, 10.01], "Al31": [7.76, 1.6, 0.2], "Al34": [1.12, 7.78, 5.91], "Al36": [3.81, 6.54, 6.65], "Al38": [9.13, 7.45, 2.09], "Al39": [1.22, 4.64, 6.23], "Al43": [1.44, 10.03, 8.08], "Al44": [0.55, 7.0, 1.1], "N48": [9.76, 5.85, 1.25], "N49": [1.99, 6.04, 1.71], "N50": [10.31, 4.17, 6.71], "N51": [2.21, 8.53, 7.31], "N53": [2.75, 9.31, 1.59], "N54": [3.19, 5.84, 8.33], "N55": [0.51, 4.22, -0.38], "N57": [2.06, 6.2, 6.07], "N60": [6.17, 3.69, 4.36], "N61": [-0.13, 8.62, 1.78], "O64": [4.15, 1.05, 0.48], "O67": [7.7, 0.35, 4.68], "O70": [7.73, 3.83, 2.38], "O71": [9.18, 0.15, 2.43], "O72": [1.29, 0.78, 3.37], "O76": [5.8, 5.17, 9.5], "O78": [7.7, 8.02, 1.25], "O80": [6.73, 1.34, 1.6], "O82": [5.66, 9.48, 0.66], "O84": [6.39, 6.09, 2.63], "O85": [10.92, 1.48, 8.78], "O86": [5.74, 8.81, 3.15], "O91": [0.93, 4.63, 4.44], "O95": [10.32, 3.12, 2.93], "O99": [3.37, 3.66, 10.22], "O102": [2.53, 10.39, 9.43], "O103": [8.66, 4.52, 9.32], "O104": [8.95, 5.3, 4.36], "O109": [5.4, 1.09, 3.59], "O110": [9.18, 2.63, 0.47], "O111": [2.03, 3.42, 2.11]}}, {"charge": "−3", "unpaired_electrons": 0, "lowest_of_the_charges_tried_at_fermi_levels": "above 2.79 eV", "formation_energy_in_r2scan_ev": 12.5, "correction_included_in_hse06_ev": 1.79, "unpaired_electrons_tried_in_either_method": [0], "starts": {"HSE06": 2, "r²SCAN": 11}, "largest_force_ev_per_angstrom": 0.006, "relaxed_positions_of_atoms_that_moved_over_0.15_angstrom": {"Al1": [6.34, 2.64, 2.78], "Al2": [0.86, 2.27, 2.46], "Al3": [5.56, 10.41, 2.24], "Al5": [9.08, 1.12, 5.58], "Al9": [10.04, 3.66, 4.71], "Al14": [7.3, 5.0, 3.66], "Al15": [8.76, 6.82, 5.2], "Al22": [9.33, 3.96, 1.69], "Al27": [6.02, 7.62, 1.79], "Al30": [10.08, 5.35, 10.01], "Al31": [7.74, 1.63, 0.16], "Al38": [9.13, 7.48, 2.06], "Al39": [1.24, 4.67, 6.14], "Al44": [0.55, 7.02, 1.11], "Al46": [3.04, 3.98, 8.46], "N48": [9.74, 5.88, 1.24], "N50": [10.31, 4.2, 6.71], "N52": [4.66, 6.74, 0.9], "N53": [2.73, 9.35, 1.51], "N54": [3.01, 5.75, 8.1], "N55": [0.51, 4.26, -0.3], "N57": [2.06, 6.13, 5.36], "N60": [6.19, 3.68, 4.35], "N61": [-0.14, 8.66, 1.73], "O67": [7.69, 0.33, 4.7], "O70": [7.72, 3.84, 2.34], "O71": [9.09, 0.08, 2.42], "O72": [1.25, 0.81, 3.36], "O76": [5.79, 5.18, 9.52], "O80": [6.76, 1.34, 1.59], "O84": [6.4, 6.07, 2.6], "O86": [5.8, 8.79, 3.16], "O89": [9.86, 10.04, 5.13], "O91": [0.9, 4.24, 4.42], "O93": [1.59, 7.36, 10.25], "O95": [10.23, 3.05, 2.88], "O100": [8.57, 2.72, 5.04], "O101": [8.24, 6.65, 6.96], "O103": [8.65, 4.57, 9.31], "O104": [8.96, 5.27, 4.34], "O105": [0.0, 2.01, 5.48], "O108": [8.68, 7.91, 3.76], "O109": [5.43, 1.07, 3.6], "O110": [9.15, 2.65, 0.42], "O111": [2.07, 3.48, 2.17]}}]}